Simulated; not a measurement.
{"formula": "MgZrGa", "space_group": "I4/mmm", "property": "electric field gradients and quadrupole couplings", "method": {"name": "r²SCAN", "program": "dft", "known_error": "In our tests on 74 crystals, 83 quadrupole couplings of various elements lay typically 10% from the measured ones, and within 25% four times in five, though small ones can be far off."}, "notes": ["The gradients are for atoms at rest. Vzz is the tensor's principal value of largest size. A coupling is the size of eQVzz/h, for the isotope's tabulated quadrupole moment Q (Stone, IAEA, INDC(NDS)-0833, 2021)."], "caution": "Some of these results are doubtful; see the notes after them.", "structure": {"cell": {"a": 3.982, "c": 14.752}, "sites": [["Mg", "4c", 0, 0.5, 0], ["Zr", "4e", 0, 0, 0.1738], ["Ga", "4e", 0, 0, 0.3604]], "relaxed_in": "r²SCAN", "starting_structure": "a calculated one from the Alexandria database"}, "values": {"sites": {"Mg": {"Vzz_1e21_V_per_m2": -0.8, "asymmetry": 0.9, "isotope": "25Mg", "quadrupole_coupling_size_MHz": 3.87, "highest_NQR_line_MHz": 1.04}, "Zr": {"Vzz_1e21_V_per_m2": 2.46, "asymmetry": 0.0, "isotope": "91Zr", "quadrupole_coupling_size_MHz": 10.5, "highest_NQR_line_MHz": 3.14}, "Ga": {"Vzz_1e21_V_per_m2": 3.0, "asymmetry": 0.0, "Vzz_axis": "along c (towards a neighbouring Zr)", "isotope": "69Ga", "quadrupole_coupling_size_MHz": 12.4, "highest_NQR_line_MHz": 6.2}}}, "ground_state": {"method": "r²SCAN", "program": "dft", "energy_above_hull_meV_per_atom": 54, "magnetic_order": "none"}, "notes_on_the_results": {"notes": ["By Löwdin's projections, Ga's p orbital along the axis of Vzz holds 1.03 electrons, and the two across it 1.00 each on average. These counts move charge from anions to cations, so they compare only between sites with like neighbours, and to about 0.03 electron. In our tests an imbalance of under 0.2 electron followed the gradient poorly.", "At Mg and Zr, a coarser mesh of k-points may change the gradient by up to a quarter, or by 0.04 × 10²¹ V/m² where it is small.", "Where the asymmetry is near 1, Vzz's sign and axis say little."]}, "run_times": {"this_property": ["r²SCAN single point with electric field gradients (6 atoms, 3,456 k-points): 13 s on 16 vCPUs (Intel Xeon).", "r²SCAN single point with electric field gradients (6 atoms, 1,728 k-points): 18 s on 4 vCPUs (AMD EPYC).", "r²SCAN single point (6 atoms, 800 k-points): 12 s on 4 vCPUs (AMD EPYC).", "Together these used 5.5 vCPU-minutes."]}}